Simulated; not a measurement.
{"subject": "A step of wet etching: the Si–H bond of Si–H on the dimer of a nine-atom cage cut from Si(100) and capped with H, attacked in water by H₂SO₅, as an oxidant, with 3 further water molecules", "context": "The cluster is a free molecule that stands for one site of silicon, with no lattice to hold it. The etchant is met in sulfuric acid with H₂O₂. Clusters and etchants are crossed systematically, so this needn't be a workable etch, and one step's rate isn't a film's etch rate.", "cluster_smiles": "[SiH2]1[SiH]2[SiH2][SiH]3[SiH2][SiH]1[SiH2][Si:1]3([H:2])[SiH2]2", "etchant_smiles": "[OH:3][O:4]S(O)(=O)=O", "numbered_atoms": "1 is the centre, 2 leaves it, and 3 or an atom like it attacks, and parts from 4. Protons on N, O, S and halogens are free to move, so the names are of the starting forms.", "total_charge": 0, "method": {"search": "A learned potential (OrbMol-v2), with a correction for the solvent that we fitted to DFT, searched at random for the complexes, intermediates and saddles, with protons passing directly or by way of the other molecules. It kept only paths on which the named etchant breaks the named bond, though a water may bind the centre too, and which leave the cluster's other bonds whole. So an attack by another of the molecules, on another bond or on a capping group may be faster. Most of that search ran on a quicker network that we taught to copy the potential, which then refined the lowest. A further search sought only a 1,2-shift, in which the oxidant's O binds one end of the bond, and the other end moves on to it as the oxidant splits. All structures are closed shells, so no path by way of radicals, or of the solid's own electrons and holes, was searched.", "structures_and_vibrations": "B3LYP-D4 in PySCF, in a C-PCM continuum of water with SMD's radii (but at least 2 Å for metals), then converged the lowest candidates, followed each saddle downhill to both its ends by relaxations in short steps, and gave the vibrations, by differences of its forces. Its basis is def2-SVP on H to F, and def2-TZVP on heavier atoms without the main groups' f functions, with diffuse functions on N, chalcogens and halogens. Every structure, vibration and energy here is from DFT or beyond. ", "energies": "Final energies are single points by PySCF, in the def2-TZVPD basis with density fitting, in SMD's continuum of water at 25 °C, with SMD18's radii for Br and I and at least 2 Å for each metal. Elements past Kr have def2's scalar-relativistic core potentials, and there is no other relativity, no spin–orbit coupling and no counterpoise correction. The second continuum is C-PCM, with 1.2 times the van der Waals radii (1.32 Å for H, and at least 2.4 Å for metals) and no surface tensions. The values in a vacuum are on the same structures. There most ions with two or more negative charges don't bind their last electrons, which only the basis holds in. CCSD(T) is a composite estimate of its basis limit in a vacuum, with ωB97M-V's solvation energy added: Hartree–Fock in quadruple zeta, MP2's correlation extrapolated from triple and quadruple zeta (both by PySCF), and Psi4's DLPNO-CCSD(T) less its local MP2 in triple zeta, with its normal cut-offs, but for a tight one on pairs and looser ones on triples. The bases are jun-cc-pV(n+d)Z for H, B to F and Al to Cl, cc-pwCVnZ for the d block, and aug-cc-pwCVnZ less its highest diffuse shell for the heavier p block, with core potentials from Cu on. The d block's outer cores and the heavier p block's d shells are correlated, and other cores are frozen. On 14 small reactions of ours, the local approximation was 0.014 eV (0.6% of their mean size) from canonical CCSD(T) on average, and at most 0.04 eV (3%), and bound every complex a little too weakly.", "charges_and_bond_orders": "Charges, Wiberg's bond orders (both in intrinsic atomic orbitals) and frontier levels are ωB97M-V's in SMD. Atoms are numbered by their lines in that point's own structure, and angles are in degrees.", "free_energies": "A free energy adds to each method's energy the zero-point and thermal terms of a rigid rotor and harmonic oscillator, with Grimme's free-rotor entropy for soft modes, at 1 mol/L. Each state is the lowest arrangement that was found for it, with no symmetry number or entropy of conformers, so values are for one bond. Changes of conformer and of hydrogen bonds, the moves of protons away from an intermediate's centre or within the reactants' and products' complexes, and a metal's uptake of water are all taken to be fast.", "barriers_and_rates": "The barrier is the largest rise in free energy along the path, from the separate reactants, their complex, or any intermediate that is reached before that rise's top. B3LYP-D4, with estimated thermal terms, judges which minima off the path are so reached. But where such a minimum seemed deep enough to raise the barrier, and its way in lay within about 30 kJ/mol of that top, ωB97M-V at 25 °C settles it for all methods. Every method's barrier is along the path that is lowest by ωB97M-V, which needn't be its own lowest. Rates are Eyring's, with no tunnelling or recrossing. The continuum is that of pure water at 25 °C at every temperature, which is a rough stand-in for a hot or concentrated bath, and its own entropy is counted in the energy. Bringing molecules together costs a gas's entropy here, so a barrier from the separate reactants probably grows too fast with temperature, by roughly 15 kJ/mol in 100 K, and these rates give no reliable activation energy."}, "known_errors": "These calculations missed their check against measurements, in every method. On 31 measured rates of molecules in water, ωB97M-V's barriers are 13 kJ/mol (17%) off on average, which is over a hundredfold in rate. It orders 49 of 53 clearly different pairs of molecules' rates rightly, but its differences are about as far off as the measured ones are large. Against 19 etch rates of Si, Ge and their compounds, each taken as one site's barrier, it's 27 kJ/mol (30%) off, and orders only 16 of 21 clear pairs rightly, so it doesn't predict selectivities. Its 22 activation energies are 30 kJ/mol (51%) too low on average. No molecule tested an oxidation, fluoride's attack on Si, or any bond of Si or Ge but Si–O, and nothing tested HfO₂, ZrO₂, a low-k film or any III–V compound but AlN. For Si–Si and Si–H bonds, ωB97M-V's barriers are 4 kJ/mol (5%) off on average against five etch rates of silicon, in baths with no oxidant. In our oxidations by peroxides, ωB97M-V is on average 14 kJ/mol (about 12% of the barrier) above CCSD(T) at 100 highest saddles whose O–O is over 1.7 Å, by up to 49, but on average level with it at 292 shorter ones. So a barrier with a long O–O is probably too high, and its choice between two mechanisms with unlike O–O lengths is unreliable. The products' complex is the lowest oxidised form that was found, which may lie further steps beyond the last saddle. In our own tests, three new searches in place of the one, with an earlier and less thorough way of following them up, moved 102 barriers by 4 kJ/mol (6%) on average, 13 of them by over 10, and by at most 26. Converging and vibrating the structures again in a triple-zeta basis on every atom moved 21 smaller cases' barriers by 1.2 kJ/mol (1.4%) on average, and by at most 4. The forces leave out the grid's response. Adding it, on a finer grid, moved 34 structures' free energies by 0.3 kJ/mol on average (0.4% of a typical barrier), and by at most 3.", "separate_reactants": {"about": "The zero of every level is the cluster alone at 1 mol/L, and the etchant together with its waters at 1 mol/L, each in the continuum. That leaves out the coming together of HSO₅⁻ and H₃O⁺ from a dilute bath, whose free energy is +20 kJ/mol by ωB97M-V at 1 mol/L, from three waters round each.", "cluster": {"centre": "Si8", "centre's_charge": 0.04, "centre's_neighbours": [{"atoms": "Si8–H21", "group": "H, which leaves", "length_ang": 1.489, "bond_order": 0.96, "charge": -0.08}, {"atoms": "Si8–Si4", "group": "SiH(Si)(Si)", "length_ang": 2.376, "bond_order": 0.98, "charge": 0.05, "angle_from_the_leaving_atom": 114}, {"atoms": "Si8–Si7", "group": "SiH₂(Si)", "length_ang": 2.353, "bond_order": 0.99, "charge": 0.24, "angle_from_the_leaving_atom": 114}, {"atoms": "Si8–Si9", "group": "SiH₂(Si)", "length_ang": 2.353, "bond_order": 0.99, "charge": 0.24, "angle_from_the_leaving_atom": 114}], "highest_filled_eV": -8.945, "lowest_empty_eV": 0.28}, "etchant_with_its_waters": {"molecules": "HSO₅⁻ + H₃O⁺ + 2 H₂O", "highest_filled_eV": -10.793}}, "mechanism": "oxidation in one step", "lowest_path_found": [{"point": "the reactants' complex", "molecules": "Si₉H₁₄ + HSO₅⁻ + H₃O⁺ + 2 H₂O", "free_energy_at_25_C_kJ_per_mol": {"ωB97M-V": 26.2, "PBE0-D3(BJ)": 25.3, "r²SCAN-D4": 29.6, "LC-ωPBE-D3(BJ)": 21.6, "ωB97M-V in C-PCM": 30.1}, "energy_without_thermal_terms_by_ωB97M-V_kJ_per_mol": -23.3, "centre": "Si8", "centre's_charge": 0.06, "centre's_neighbours": [{"atoms": "Si8–H9", "group": "H, which leaves", "length_ang": 1.486, "bond_order": 0.96, "charge": -0.08}, {"atoms": "Si8–Si4", "group": "SiH(Si)(Si)", "length_ang": 2.372, "bond_order": 0.98, "charge": 0.05, "angle_from_the_leaving_atom": 114}, {"atoms": "Si8–Si7", "group": "SiH₂(Si)", "length_ang": 2.355, "bond_order": 0.98, "charge": 0.23, "angle_from_the_leaving_atom": 113}, {"atoms": "Si8–Si10", "group": "SiH₂(Si)", "length_ang": 2.354, "bond_order": 0.99, "charge": 0.24, "angle_from_the_leaving_atom": 114}]}, {"point": "saddle 1", "what": "Between the two ends of its descents, Si8–O11 forms, H9–O11 forms, Si8–H9 breaks, O11–O12 breaks and H33 moves from O11 to O12.", "unstable_mode_per_cm": "799i", "that_mode_mostly_changes": ["H9–O11", "Si8–H9"], "free_energy_at_25_C_kJ_per_mol": {"ωB97M-V": 138.3, "PBE0-D3(BJ)": 100.7, "r²SCAN-D4": 68.0, "LC-ωPBE-D3(BJ)": 151.8, "ωB97M-V in C-PCM": 146.1}, "energy_without_thermal_terms_by_ωB97M-V_kJ_per_mol": 97.6, "centre": "Si8", "centre's_charge": 0.07, "centre's_neighbours": [{"atoms": "Si8–H9", "group": "H, which leaves", "length_ang": 1.59, "bond_order": 0.66, "charge": 0.02}, {"atoms": "Si8–Si4", "group": "SiH(Si)(Si)", "length_ang": 2.373, "bond_order": 0.97, "charge": 0.06, "angle_from_the_leaving_atom": 110}, {"atoms": "Si8–Si7", "group": "SiH₂(Si)", "length_ang": 2.348, "bond_order": 0.99, "charge": 0.25, "angle_from_the_leaving_atom": 113}, {"atoms": "Si8–Si10", "group": "SiH₂(Si)", "length_ang": 2.347, "bond_order": 0.98, "charge": 0.26, "angle_from_the_leaving_atom": 113}, {"atoms": "Si8–O11", "group": "OH(O)", "length_ang": 2.959, "bond_order": 0.1, "charge": -0.41, "hydrogen_bonds_accepted": 0, "angle_from_the_leaving_atom": 8}], "other_changing_bonds": [{"atoms": "H9–O11", "length_ang": 1.401, "bond_order": 0.26}, {"atoms": "O11–O12", "length_ang": 1.761, "bond_order": 0.63}]}, {"point": "the products' complex", "molecules": "Si₉H₁₃SO₄⁻ + H₃O⁺ + 3 H₂O", "free_energy_at_25_C_kJ_per_mol": {"ωB97M-V": -393.7, "PBE0-D3(BJ)": -391.6, "r²SCAN-D4": -383.9, "LC-ωPBE-D3(BJ)": -402.4, "ωB97M-V in C-PCM": -391.8}, "energy_without_thermal_terms_by_ωB97M-V_kJ_per_mol": -456.2, "centre": "Si8", "centre's_charge": 0.46, "centre's_neighbours": [{"atoms": "Si8–H9", "group": "H(O), which leaves", "length_ang": 4.467, "bond_order": 0, "charge": 0.4}, {"atoms": "Si8–Si4", "group": "SiH(Si)(Si)", "length_ang": 2.371, "bond_order": 0.94, "charge": 0.02}, {"atoms": "Si8–Si7", "group": "SiH₂(Si)", "length_ang": 2.347, "bond_order": 0.97, "charge": 0.23}, {"atoms": "Si8–Si10", "group": "SiH₂(Si)", "length_ang": 2.351, "bond_order": 0.97, "charge": 0.22}, {"atoms": "Si8–O15", "group": "O(S)", "length_ang": 1.717, "bond_order": 0.66, "charge": -0.91, "hydrogen_bonds_accepted": 1}]}], "barrier": {"at_25_C_kJ_per_mol": {"ωB97M-V": 138.3, "PBE0-D3(BJ)": 100.7, "r²SCAN-D4": 68.0, "LC-ωPBE-D3(BJ)": 151.8, "ωB97M-V in C-PCM": 146.1}, "range_over_the_methods_kJ_per_mol": 83.8, "that_range_as_percent_of_ωB97M-V's_barrier": 61, "by_ωB97M-V_it_runs": "from the separate reactants to saddle 1", "its_parts_by_ωB97M-V_kJ_per_mol": {"energy_in_a_vacuum": 100.4, "the_continuum": -2.8, "zero_point_energy": -10.3, "thermal_enthalpy": 4.0, "minus_T_times_entropy": 46.9}, "the_same_rise_by_the_structures'_B3LYP-D4_kJ_per_mol": 97.7}, "rates": [{"celsius": 25, "barrier_by_ωB97M-V_kJ_per_mol": 138.3, "log10_of_the_rate_per_second_with_1_mol_per_L_of_etchant_with_its_parts_together": {"ωB97M-V": -11.4, "PBE0-D3(BJ)": -4.9, "r²SCAN-D4": 0.9, "LC-ωPBE-D3(BJ)": -13.8, "ωB97M-V in C-PCM": -12.8}}, {"celsius": 80, "barrier_by_ωB97M-V_kJ_per_mol": 147.9, "log10_of_the_rate_per_second_with_1_mol_per_L_of_etchant_with_its_parts_together": {"ωB97M-V": -9.0, "PBE0-D3(BJ)": -3.5, "r²SCAN-D4": 1.4, "LC-ωPBE-D3(BJ)": -11.0, "ωB97M-V in C-PCM": -10.2}}, {"celsius": 130, "barrier_by_ωB97M-V_kJ_per_mol": 156.7, "log10_of_the_rate_per_second_with_1_mol_per_L_of_etchant_with_its_parts_together": {"ωB97M-V": -7.4, "PBE0-D3(BJ)": -2.5, "r²SCAN-D4": 1.7, "LC-ωPBE-D3(BJ)": -9.1, "ωB97M-V in C-PCM": -8.4}}], "net_reaction": {"about": "That bond's reaction with the neutral reagent, between separate molecules in the continuum with no explicit water, each at 1 mol/L but for water, which is pure. The path's own products may differ from these, as by taking up water. Against eight measured equilibria, ωB97M-V's net reactions are 28 kJ/mol (109%) too favourable for the four in which HF replaces a borate's OH, and 6 (47%) off on average for the rest.", "smiles": "O=S(=O)(O)OO + [SiH2]1[SiH]2[SiH2][SiH]3[SiH2][SiH]1[SiH2][SiH]3[SiH2]2 >> O=S(=O)(O)O + O[Si]12[SiH2][SiH]3[SiH2][SiH]([SiH2][SiH]1[SiH2]3)[SiH2]2", "free_energy_at_25_C_kJ_per_mol": {"ωB97M-V": -416.7, "PBE0-D3(BJ)": -411.1, "r²SCAN-D4": -406.1, "LC-ωPBE-D3(BJ)": -420.8, "CCSD(T)": -424.2, "ωB97M-V in C-PCM": -413.2}, "energy_without_thermal_terms_by_ωB97M-V_kJ_per_mol": -422.8}, "other_saddles_or_held_points": {"about": "These are the structures' own B3LYP-D4 energies, with no thermal terms, above the reactants' complex. None is on the paths above.", "list": [{"between": ["the reactants' complex", "the products' complex"], "is_a_saddle": true, "energy_kJ_per_mol": 107.4, "changing_bonds_ang": ["Si–H 1.55", "Si–O 1.87", "H–O 1.82", "O–O 1.67", "O–H 1.50", "O–H 1.47", "O–H 1.04", "O–H 1.04"]}, {"between": ["the products' complex", "an adduct"], "is_a_saddle": true, "energy_kJ_per_mol": 117.1, "changing_bonds_ang": ["Si–H 1.55", "H–O 1.82", "O–O 1.66", "O–H 1.47", "O–H 1.04"]}]}, "starts_in_the_search": 11972, "doubts": ["Some of these results are doubtful; see the notes after them."], "series": ["Si–H on cages cut from silicon, in which what changes is the site", "Si–H on the dimer of a nine-atom cage cut from Si(100) and capped with H with each etchant"], "structures_ang": {"the separate cluster": ["Si 0.179 0.973 -2.211", "Si -1.474 -0.580 -1.582", "Si -2.588 0.202 0.332", "Si -0.836 0.200 1.903", "Si 0.384 2.157 1.434", "Si 1.636 1.467 -0.430", "Si 2.528 -0.532 0.420", "Si 0.584 -1.581 1.232", "Si -0.446 -2.489 -0.679", "H 0.963 0.425 -3.353", "H -0.476 2.228 -2.677", "H -2.379 -0.870 -2.729", "H -3.673 -0.747 0.709", "H -3.185 1.555 0.165", "H -1.294 0.101 3.315", "H 1.299 2.521 2.551", "H -0.507 3.316 1.160", "H 2.668 2.452 -0.860", "H 3.221 -1.360 -0.605", "H 3.495 -0.233 1.513", "H 0.843 -2.577 2.307", "H 0.540 -3.127 -1.593", "H -1.480 -3.500 -0.323"], "the reactants' complex": ["Si -0.069 -0.633 -4.200", "Si 0.697 -1.196 -2.044", "Si 1.424 0.773 -0.995", "Si -0.595 1.960 -0.799", "Si -0.886 2.895 -2.941", "Si -1.717 1.047 -4.128", "Si -3.446 0.427 -2.664", "Si -2.284 0.305 -0.619", "H -3.163 0.454 0.570", "Si -1.182 -1.770 -0.759", "O 2.060 1.349 3.014", "O 0.848 2.102 2.848", "S -0.469 1.147 3.219", "O -1.523 2.108 3.020", "O -0.262 0.702 4.587", "O -0.434 0.056 2.247", "O 1.461 -1.463 5.163", "O 0.898 -2.164 2.772", "O 2.916 -2.387 1.217", "H 1.075 -0.162 -5.031", "H -0.628 -1.849 -4.855", "H 1.738 -2.260 -2.120", "H 2.055 0.456 0.318", "H 2.427 1.520 -1.801", "H -0.604 2.973 0.286", "H 0.385 3.440 -3.492", "H -1.898 3.987 -2.938", "H -2.179 1.372 -5.508", "H -4.490 1.491 -2.659", "H -4.100 -0.862 -3.021", "H -0.794 -2.337 0.557", "H -2.033 -2.771 -1.460", "H 2.252 1.059 2.098", "H 3.207 -1.515 0.902", "H 0.938 -0.632 5.126", "H 2.380 -1.183 5.296", "H 1.221 -1.972 3.732", "H 0.373 -1.349 2.506", "H 2.693 -2.882 0.412", "H 1.708 -2.240 2.143"], "saddle 1": ["Si -0.039 3.267 -3.331", "Si 2.092 2.503 -2.679", "Si 2.297 0.233 -3.249", "Si 0.623 -0.725 -1.897", "Si -1.416 -0.309 -2.994", "Si -1.771 1.946 -2.436", "Si -1.505 1.873 -0.100", "Si 0.536 0.715 -0.013", "H 0.734 -0.118 1.327", "Si 2.215 2.323 -0.334", "O 1.060 -0.500 2.635", "O 1.504 -1.065 4.242", "S 0.514 -2.223 4.660", "O -0.842 -1.667 4.695", "O 0.646 -3.303 3.679", "O 1.017 -2.584 5.979", "O -2.496 -0.935 2.700", "O 0.141 -3.431 1.044", "O -1.689 -1.826 0.514", "H -0.121 3.245 -4.818", "H -0.220 4.676 -2.885", "H 3.154 3.372 -3.258", "H 3.649 -0.268 -2.879", "H 2.063 -0.044 -4.691", "H 0.866 -2.148 -1.546", "H -2.518 -1.157 -2.467", "H -1.299 -0.534 -4.460", "H -3.098 2.474 -2.860", "H -1.380 3.217 0.524", "H -2.620 1.137 0.548", "H 1.933 3.585 0.398", "H 3.556 1.815 0.063", "H 0.846 0.383 2.999", "H 0.349 -3.341 2.010", "H -2.497 0.035 2.687", "H -1.856 -1.194 3.412", "H 0.952 -3.182 0.573", "H -0.916 -2.522 0.719", "H -2.049 -1.441 1.432", "H -2.415 -2.285 0.058"], "the products' complex": ["Si -1.869 -3.703 -1.844", "Si -0.857 -3.842 0.276", "Si -2.318 -2.990 1.908", "Si -2.479 -0.744 1.227", "Si -3.976 -0.743 -0.589", "Si -2.586 -1.513 -2.321", "Si -0.774 -0.037 -2.071", "Si -0.376 -0.302 0.227", "H 3.024 2.333 -0.978", "Si 0.886 -2.272 0.459", "O 2.833 3.344 -0.962", "O 0.534 0.412 3.184", "S 1.258 1.182 2.191", "O 2.541 0.595 1.811", "O 0.362 1.120 0.846", "O 1.338 2.609 2.474", "O 3.472 4.023 1.424", "O 3.216 0.812 -0.864", "O 0.284 3.539 -0.678", "H -3.038 -4.625 -1.893", "H -0.899 -4.141 -2.886", "H -0.410 -5.238 0.541", "H -3.644 -3.664 1.938", "H -1.695 -3.108 3.255", "H -2.823 0.216 2.308", "H -4.455 0.632 -0.901", "H -5.159 -1.612 -0.347", "H -3.208 -1.448 -3.673", "H 0.418 -0.376 -2.890", "H -1.196 1.358 -2.381", "H 1.934 -2.395 -0.587", "H 1.514 -2.396 1.799", "H 0.139 2.754 -0.112", "H 1.814 3.445 -0.941", "H 3.373 4.970 1.610", "H 2.731 3.579 1.899", "H 4.129 0.533 -1.035", "H 3.060 0.638 0.093", "H 3.148 3.674 -0.039", "H -0.246 3.379 -1.475"]}, "notes_on_the_results": {"doubts": ["The structures' own method gives a barrier 41 kJ/mol lower, so ωB97M-V's own saddle may lie elsewhere."]}, "run_times": ["search by a learned potential (OrbMol-v2) plus a model of solvation, 2 runs (40 atoms): 470 to 759 s each on 32 vCPUs (Intel Xeon).", "convergence of saddles, with the descents to their ends, by B3LYP-D4 in C-PCM water, in PySCF, 3 runs (40 atoms): 3,491 to 5,124 s each on 32 vCPUs (AMD EPYC, Intel Xeon).", "relaxation of the lowest candidates by B3LYP-D4 in C-PCM water, in PySCF, 2 runs (40 atoms): 1,966 to 2,517 s each on 32 vCPUs (AMD EPYC).", "vibrations by B3LYP-D4 in C-PCM water, in PySCF, 11 runs (23 to 40 atoms): 396 to 2,442 s each on 32 vCPUs (AMD EPYC, Intel Xeon).", "def2-TZVPD single points in PySCF, in four functionals in SMD water, and in ωB97M-V also in C-PCM and a vacuum, 3 runs (40 atoms): 1,490 to 1,957 s each on 16 vCPUs (AMD EPYC).", "search by a learned potential (OrbMol-v2) plus a model of solvation, 5 runs (17 to 24 atoms): 33 to 750 s each on 16 vCPUs (AMD EPYC, Intel Xeon).", "relaxation of the lowest candidates by B3LYP-D4 in C-PCM water, in PySCF, 2 runs (23 to 24 atoms): 46 to 134 s each on 16 vCPUs (AMD EPYC).", "relaxation of the lowest candidates by B3LYP-D4 in C-PCM water, in PySCF, 2 runs (17 atoms): 199 to 1,300 s each on 8 vCPUs (AMD EPYC).", "vibrations by B3LYP-D4 in C-PCM water, in PySCF, 2 runs (17 atoms): 233 to 281 s each on 16 vCPUs (AMD EPYC).", "def2-TZVPD single points in PySCF, in four functionals in SMD water, and in ωB97M-V also in C-PCM and a vacuum, 6 runs (7 to 24 atoms): 83 to 795 s each on 4 vCPUs (AMD EPYC).", "search by a learned potential (OrbMol-v2) plus a model of solvation, 2 runs (7 to 8 atoms): 141 to 193 s each on 4 vCPUs (AMD EPYC).", "relaxation of the lowest candidates by B3LYP-D4 in C-PCM water, in PySCF, 2 runs (7 to 8 atoms): 51 to 68 s each on 4 vCPUs (AMD EPYC).", "vibrations by B3LYP-D4 in C-PCM water, in PySCF, 2 runs (7 to 8 atoms): 86 to 151 s each on 4 vCPUs (AMD EPYC)."]}